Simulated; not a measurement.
{"formula": "C16H13ClN2S", "space_group": "P-1", "property": "refractive index and optical absorption", "method": {"name": "r²SCAN+rVV10 by independent particles, moved to HSE06's gap, without excitons, local fields, phonons or spin–orbit coupling", "program": "dft", "known_error": "In our tests on three crystals of molecules or rare-gas atoms the refractive index was 6 to 9% too high, partly because their relaxed cells are denser than the measured ones."}, "notes": ["Local fields, which are strong in a molecule or a molecular ion, would lower the index most along its bonds, and can halve the birefringence.", "The onsets rest on HSE06's gap, which is too narrow in such crystals, and leave out excitons, which lower a real edge and so take back much of that error, or reverse it. In our two tests, that gap lay 0.3 and 0.4 eV above the measured edge of absorption.", "Coordinates of k are in the reciprocal axes of the conventional cell."], "caution": "The crystal's structure or ground state is in some doubt; see the notes after the results.", "structure": {"cell": {"a": 8.062, "b": 8.636, "c": 10.164, "alpha": 85.66, "beta": 83.37, "gamma": 71.85}, "sites": [["C", "2i", 0.0183, 0.1872, 0.3899], ["C", "2i", 0.0277, 0.6464, 0.6497], ["C", "2i", 0.0649, 0.3979, 0.2353], ["C", "2i", 0.1496, 0.0721, 0.3188], ["C", "2i", 0.1653, 0.5259, 0.5753], ["C", "2i", 0.1956, 0.283, 0.1624], ["C", "2i", 0.1829, 0.847, 0.9341], ["C", "2i", 0.238, 0.1201, 0.2047], ["C", "2i", 0.2722, 0.9756, 0.8861], ["C", "2i", 0.3003, 0.6747, 0.9019], ["C", "2i", 0.3139, 0.9776, 0.7353], ["C", "2i", 0.3812, 0.446, 0.4042], ["C", "2i", 0.4057, 0.6705, 0.7705], ["C", "2i", 0.41, 0.8078, 0.6952], ["C", "2i", 0.4697, 0.6294, 0.2306], ["C", "2i", 0.478, 0.4737, 0.2871], ["H", "2i", 0.0537, 0.8464, 0.5216], ["H", "2i", 0.0608, 0.8735, 0.8878], ["H", "2i", 0.1482, 0.8531, 0.0412], ["H", "2i", 0.1857, 0.944, 0.3501], ["H", "2i", 0.19, 0.0964, 0.9164], ["H", "2i", 0.1906, 0.399, 0.6121], ["H", "2i", 0.1921, 0.0255, 0.6867], ["H", "2i", 0.2219, 0.591, 0.9049], ["H", "2i", 0.2635, 0.321, 0.0735], ["H", "2i", 0.3401, 0.0289, 0.1496], ["H", "2i", 0.3947, 0.9496, 0.9324], ["H", "2i", 0.3911, 0.6278, 0.9782], ["H", "2i", 0.3928, 0.0589, 0.7046], ["N", "2i", 0.2547, 0.5639, 0.4712], ["N", "2i", 0.4773, 0.7514, 0.1782], ["S", "2i", 0.4463, 0.237, 0.446], ["Cl", "2i", 0.0162, 0.6007, 0.1784]], "relaxed_in": "r²SCAN+rVV10", "starting_structure": "a measured one from the Crystallography Open Database"}, "values": {"refractive_index_at_long_wavelengths": 1.99, "electronic_permittivity": 3.98, "refractive_index_at_589_nm": 2.3, "refractive_index_at_589_nm_by_polarisation": {"at 37° from a": 1.62, "at 26° from b": 2.13, "at 51° from c": 2.95}, "birefringence_at_long_wavelengths": 0.729, "birefringence_at_589_nm": 1.329, "abbe_number": null, "onset_of_direct_absorption_at_1_per_μm_eV": 2.45, "onset_above_band_gap_eV": 0.03, "onset_of_direct_absorption_at_10_per_μm_eV": 2.51, "direct_absorption_at_589_nm_per_μm": 0, "efficiency_of_an_ideal_solar_cell_0.5_μm_thick_by_direct_absorption_percent": 12.0}, "ground_state": {"method": "r²SCAN+rVV10", "program": "dft", "energy_above_hull_meV_per_atom": 253, "magnetic_order": "none"}, "notes_on_the_results": {"notes": ["Every transition is moved up by 0.60 eV, which makes the least direct gap 2.45 eV, as in HSE06. The band gap in HSE06 is 2.42 eV, and without phonons nothing is absorbed between the two.", "The transition across r²SCAN+rVV10's least direct gap, at the zone-boundary point k = (0.5, 0.5, 0), is forbidden or nearly so: its Kane energy 2|p|²/m is under 0.01 eV. The first transition at that point whose mean Kane energy is 1 eV or more lies 0.25 eV higher. But absorption is strong just above that gap, so the transition across the least direct gap doesn't describe the edge.", "Some polarisation reaches 1 per μm at 2.45 eV, and each has done so by 3.65 eV. But they don't all reach it at once until 3.80 eV.", "Up to 9 eV, the mean ε₂, smoothed by 0.1 eV, has 5 peaks, of which the lowest in energy and the most prominent are 6.3 at 2.7 eV, 1.7 at 3.6 eV, 4.1 at 5.6 eV and 1.6 at 7.2 eV.", "The mean index rises by 1.2734 from 656 to 486 nm, for an Abbe number of 1.0, which doesn't count, since the crystal absorbs at or near those wavelengths.", "Sunlight (AM1.5G) offers 7.2 mA/cm² above the band gap of 2.42 eV, of which a film 500 nm thick on a mirror, with no reflection at its front, absorbs 6.1. With only the radiative loss of a perfect absorber with that gap, a film's efficiency would be 12.0%.", "The remaining notes are on the crystal's structure and ground state.", "Its volume ends 8% smaller than in the measured structure from which it began. The calculation leaves out thermal and zero-point expansion.", "In our tests on crystals of molecules, so narrow a gap in r²SCAN+rVV10 was typically 25 to 40% narrower than HSE06's, which may itself be too narrow."]}, "run_times": {"this_property": ["HSE06 single point with band energies (66 atoms, 18 k-points, bands at 7 k-points): 59 s on 32 vCPUs (Intel Xeon).", "r²SCAN+rVV10 single point with independent-particle optics (66 atoms, 32 k-points, 16-point k-mesh for the optics, 261 bands, k·p interpolation between the k-points): 1.7 min on 16 vCPUs (Intel Xeon).", "r²SCAN+rVV10 single point with independent-particle optics (66 atoms, 32 k-points, 1 k-point for the optics, 86 empty bands): 66 s on 16 vCPUs (Intel Xeon).", "Together these used 76 vCPU-minutes."]}}